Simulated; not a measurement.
{"formula": "TaMnRuSn", "space_group": "F-43m", "property": "magnetic ground state among collinear orders", "method": {"name": "r²SCAN", "program": "dft", "known_error": "On insulators without a U in our tests, it told rightly whether a magnet has a net moment or is an antiferromagnet in 124 of 135, missed measured ordered moments by 0.4 μB on average, and gave an order to 9 of 22 that really have none. Its competing phases and elements may have used one too. Put on one zero, their energies agreed within 0.13 meV per atom in nine of ten, but about one magnetic run in fifty ended in another state."}, "notes": ["The values leave out spin–orbit coupling.", "In an intermetallic compound, boride, carbide or silicide of a transition metal, the gap in r²SCAN can be too wide as well as too narrow."], "structure": {"cell": {"a": 6.237}, "sites": [["Ta", "4a", 0, 0, 0], ["Mn", "4c", 0.25, 0.25, 0.25], ["Ru", "4d", 0.75, 0.75, 0.75], ["Sn", "4b", 0.5, 0.5, 0.5]], "relaxed_in": "r²SCAN", "starting_structure": "a calculated one from the Open Quantum Materials Database"}, "values": {"magnetic_order": "none", "kind_of_order_is_decided_in_this_method": true, "net_moment_μB_per_formula_unit": 0.0}, "ground_state": {"method": "r²SCAN", "program": "dft", "energy_above_hull_meV_per_atom": 93}, "notes_on_the_results": {"notes": ["This is the lowest state found from four collinear starts. With the two compared states relaxed and with the full k-points, this state lies 303 meV per Mn below parallel spins. Of the final runs with clear moments, the lowest is antiferromagnetic, with moments of up to 3.2 μB, and lies 33 meV per Mn above the ground state."]}}